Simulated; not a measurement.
{"formula": "BaAl2Ti2O8", "space_group": "P-3", "property": "lattice thermal conductivity", "of": {"temperature_K": 600}, "method": {"name": "the phonons' Boltzmann equation with three-phonon, four-phonon and isotope scattering, and wave-like tunnelling between branches, on forces from r²SCAN", "program": "The DFT code, phono3py 4.13 and FourPhonon 1.3, with our own scripts for the force constants", "known_error": "In our test of r²SCAN near 300 K on 7 crystals with such strongly damped phonons, it was typically a factor of 1.4 from the measured value, and mostly too low."}, "notes": ["The crystal is taken as perfectly ordered, and any mixing of its elements on one kind of site, as in a solid solution, would usually lower the conductivity, and greatly if their masses differ widely.", "The conductivity is a mean over directions, for the perfect lattice as it is at 0 K, whether or not that survives to this temperature.", "The force constants were fitted to the forces in 108 randomly displaced supercells, with Born charges found by perturbation theory with r²SCAN.", "The strongest bonds set the cubic forces' share, which says little of a loosely held atom.", "The carriers' medians are weighted by the heat that each mode carries, and that of the free path needn't be the product of the other two. These medians follow whichever modes still carry the heat, so more scattering can raise them.", "Branches are counted from the lowest at each wavevector.", "The phonons' mesh has 567 wavevectors, and a listed mode's share of the heat is that of all its equivalent wavevectors together. The modes nearest Γ also stand for the longer waves that the mesh misses, so their shares, and those of the lowest frequencies, depend on the mesh. The four-phonon rates are sampled at random, so the lifetime and share of a mode that is scattered mostly that way can be far off.", "Tunnelling between branches is in the conductivity, and is left out of the shares of the heat and of the medians.", "An element's sites are numbered in the order in which the structure lists them.", "Wavevectors q are in the reciprocal axes of the conventional cell.", "The remaining notes are on the crystal's structure and ground state.", "In a wide-gap oxide of Ti, V, Nb, Ta, Mo or W, the gap in r²SCAN is typically 0 to 15% below the measured edge of absorption, by our tests."], "caution": "Some of these results are doubtful; see the notes after them.", "values": {"conductivity_W_per_m_K": 2.1, "conductivity_by_axis_W_per_m_K": {"a": 2.4, "b": 2.4, "c": 1.4}, "isotopically_pure_conductivity_W_per_m_K": 2.1, "conductivity_in_100_nm_grains_W_per_m_K": 1.9, "conductivity_by_axis_within_one_100_nm_grain_W_per_m_K": {"a": 2.2, "b": 2.2, "c": 1.3}, "frequency_below_which_heat_is_carried_in_100_nm_grains_cm-1": {"50%": 90, "90%": 429}, "percent_of_heat_by_the_lowest_three_branches_in_100_nm_grains": 46, "lattice_thermal_diffusivity_mm2_per_s": 0.92, "isochoric_heat_capacity_MJ_per_m3_K": 2.27, "heat_carriers": {"median_free_path_nm": 3.3, "median_speed_km_per_s": 2.5, "median_lifetime_ps": 1.6, "percent_of_heat_capacity_that_carries_half_the_heat": 3.9}, "frequency_below_which_heat_is_carried_cm-1": {"50%": 72, "90%": 362}, "percent_of_heat_by_frequency_cm-1": {"0 to 100": 58, "100 to 200": 17, "200 to 300": 12, "300 to 400": 4, "400 to 500": 1, "500 to 600": 2, "600 to 700": 2, "over 700": 5}, "percent_of_heat_by_branch": {"1": 19, "2": 19, "3": 13, "4": 5, "5": 3, "6": 4, "7 to 39": 37}, "modes_that_carry_the_most_heat": [{"branch": 3, "at": "q = (1/9, 0, 0)", "equivalent_wavevectors": 6, "frequency_cm-1": 48, "speed_km_per_s": 5.6, "lifetime_ps": 5.8, "percent_of_heat": 4.7}, {"branch": 2, "at": "q = (1/9, 0, 0)", "equivalent_wavevectors": 6, "frequency_cm-1": 25, "speed_km_per_s": 3.1, "lifetime_ps": 14, "percent_of_heat": 3.5}, {"branch": 2, "at": "q = (1/9, 0, 1/7)", "equivalent_wavevectors": 6, "frequency_cm-1": 30, "speed_km_per_s": 2.9, "lifetime_ps": 17, "percent_of_heat": 3.0}, {"branch": 2, "at": "q = (0, 1/9, 1/7)", "equivalent_wavevectors": 6, "frequency_cm-1": 30, "speed_km_per_s": 2.9, "lifetime_ps": 15, "percent_of_heat": 2.6}, {"branch": 1, "at": "q = (1/9, 0, 0)", "equivalent_wavevectors": 6, "frequency_cm-1": 21, "speed_km_per_s": 2.5, "lifetime_ps": 14, "percent_of_heat": 2.1}, {"branch": 3, "at": "q = (0, 0, 1/7)", "equivalent_wavevectors": 2, "frequency_cm-1": 33, "speed_km_per_s": 5.4, "lifetime_ps": 9.2, "percent_of_heat": 1.8}, {"branch": 1, "at": "q = (0, 1/9, 1/7)", "equivalent_wavevectors": 6, "frequency_cm-1": 30, "speed_km_per_s": 2.8, "lifetime_ps": 10, "percent_of_heat": 1.7}, {"branch": 1, "at": "q = (1/9, 0, 1/7)", "equivalent_wavevectors": 6, "frequency_cm-1": 27, "speed_km_per_s": 2.6, "lifetime_ps": 11, "percent_of_heat": 1.6}], "heat_capacity_weighted_anharmonic_linewidth_percent_of_frequency": 4.6, "cubic_forces_at_classical_thermal_displacements_percent_of_harmonic": 22, "four_phonon_percent_of_heat_carrying_phonons_scattering": 19, "tunnelling_percent_of_conductivity": 24}, "structure": {"cell": {"a": 5.543, "c": 7.996}, "sites": [["Ba", "1a", 0, 0, 0], ["Al", "2d", "1/3", "2/3", 0.2791], ["Ti", "2d", "1/3", "2/3", 0.716], ["O", "2d", "1/3", "2/3", 0.4961], ["O", "6g", 0.0062, 0.4122, 0.2012]], "relaxed_in": "r²SCAN", "starting_structure": "a calculated one, made by putting other elements into a structure from the Materials Project or the Crystallography Open Database and relaxing it with the learned potential PET-OMat"}, "ground_state": {"method": "r²SCAN", "program": "dft", "energy_above_hull_meV_per_atom": 60, "magnetic_order": "none"}, "notes_on_the_results": {"notes": ["The conductivity would be 20% higher without four-phonon scattering, and 2% lower in the relaxation-time approximation.", "Our own correction for the longest sound waves, which phono3py's mesh samples poorly, gives 8% of the conductivity.", "The grains' walls are taken to scatter every phonon. The conductivity in grains includes 0.51 W/(m K) of tunnelling, which was calculated again with the walls' scattering added to the modes' widths. The values by axis within one grain include tunnelling.", "Tunnelling isn't calculated again for the mean values without four-phonon scattering and with one isotope of each element, but is held at 0.51 W/(m K).", "By the fitted force constants, the lowest optical mode at Γ is 83 cm⁻¹, moving the atoms mostly perpendicular to c, with 51% of its kinetic energy on O (47% on O2), 32% on Ti and 17% on Al; and the lowest mode of the waves that double the cell, at L, is 19 cm⁻¹, moving the atoms mostly perpendicular to c, with 51% of its kinetic energy on Ba, 27% on O (22% on O2) and 14% on Ti. Under 40 cm⁻¹ the fit can be off by tens of cm⁻¹, and can hide a weak instability. A mode can be low because its atoms are heavy, so these shares needn't show which atom is held most loosely.", "At 600 K its phonons are strongly damped. Heat then also shifts their frequencies, which is left out, and can change the value by a third or more.", "A separate calculation of its harmonic spectrum, by frozen waves, found no imaginary mode at its own wavevectors."]}, "run_times": {"this_property": ["Drawing of randomly displaced supercells: 2 s on 4 vCPUs (AMD EPYC).", "r²SCAN single point, 80 runs: from 6 s (65 atoms, 4 k-points) to 14 s (65 atoms, 2×2×2 k-mesh) on 16 vCPUs (AMD EPYC), summing to 13 min.", "r²SCAN single point, 32 runs: from 12 s (39 atoms, 6 k-points) to 22 s (65 atoms, 3 k-points) on 4 vCPUs (AMD EPYC), summing to 8.6 min.", "r²SCAN DFPT permittivity and Born charges with their ground state (13 atoms, 48 k-points, further k-points of its own for the field's response): 9 s on 16 vCPUs (AMD EPYC).", "phono3py and FourPhonon, phonon Boltzmann transport with three-phonon scattering and randomly sampled four-phonon processes, after a fit of force constants to given forces (13 atoms, 567 three-phonon q-points): 3.2 min on 16 vCPUs (AMD EPYC).", "Together these used 4.8 vCPU-hours."]}}